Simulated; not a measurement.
{"material": "SrSn₀.₇₅Ti₀.₂₅O₃/PbTiO₃ on PbTiO₃(001)", "family": "junctions of perovskite oxides", "design": {"substrate": "PbTiO3", "face": "001", "first": "SrSn0.75Ti0.25O3", "second": "PbTiO3"}, "junction": "SrSn₀.₇₅Ti₀.₂₅O₃/PbTiO₃ on PbTiO₃(001)", "structure": "perovskite", "substrate": "PbTiO₃", "face": "(001)", "method": {"program": "dft", "version": "0.2.0 for most permittivities and relaxations of superlattices", "settings": "PAW at 520 eV. Each layer is relaxed in r²SCAN as a strained bulk crystal. Its band edges are those of a dielectric-dependent hybrid, which is PBE0 with its share of exact exchange set once to the inverse of the layer's electronic permittivity in r²SCAN. r²SCAN adds the shifts from a finer k-mesh and from spin–orbit coupling. The potentials at the atoms of an r²SCAN superlattice line up the two layers, whose middles are held while the interfaces relax, and the barriers are the mean of its two interfaces'."}, "check_against_measurements": {"summary": "The barrier for holes was compared with five measured junctions (Schafranek et al., 2011; Treske et al., 2015; Baniecki et al., 2017; Kim et al., 2019; Hoffmann et al., 2026), which are too few for a verdict. Two of the five are photoemission values that their authors think 0.3 and 0.4 eV too small, and two more junctions were left out since laboratories disagree. Its mean error was 0.58 eV in a value, more than the measured values' mean size of 0.34 eV, and 0.43 eV in a change between two junctions, which beats predicting no change (0.73 eV) only through one of the five. Two barriers calculated as 1.1 eV were measured as 0.16 and 0.30 eV, and one calculated as −0.54 eV as 0.15 eV. HSE06, which hadn't been chosen beforehand, did better on the same five, with 0.37 eV in a value and 0.16 eV in a change. The barrier for electrons did worse than predicting no change, with a mean error of 1.2 eV on six junctions, whose values were derived from valence offsets and gaps, or from tunnelling fits that their authors call underestimates (Kim et al., 2017 and 2019; Cho et al., 2021). Alloys and the gaps are unchecked.", "properties": {"barrier for holes": {"bar": "missed, with too few cases, an error in a change of 0.43 eV, against a bar of 0.35 and 0.73 for predicting no change, and an error in a value of 0.58 eV, against a bar of 0.17", "least_change_taken_as_resolved": "0.75 eV"}}, "failed": {"barrier for electrons": "an error in a change of 0.83 eV, against a bar of 0.13 and 0.27 for predicting no change"}}, "warnings": "An alloy is one small ordered cell, the interfaces are undoped, and the atoms don't vibrate. Whether a layer could be grown, or would relax its strain, separate or take another structure, is untested. Each bulk layer keeps a centre of inversion, so a ferroelectric is calculated unpolarised. The superlattice's free planes can polarise. In five junctions with a titanate, barring their moves in the plane changed the r²SCAN line-up by up to 0.05 eV. Relaxed in the DFT code's r²SCAN, eleven alloys' lattice constants lay from 0.1% below to 0.8% above the interpolated ones, so an alloy's strains can be out by that much. Two B cations in equal amounts are in rock-salt order, whose gap may be far from a random alloy's. The layers share an AO plane at one interface and a BO₂ plane at the other, and the barriers are the mean of the two. Those planes leave no charge even where the cations' valences differ, so any electron gas is left out.", "definitions": "The barrier for electrons is the second layer's conduction edge less the first's, and that for holes is the first's valence edge less the second's. Of the four methods, the last is the result, and the only one that the check against measurements speaks of. The substrate only sets the lattice in the plane. Strain is positive under tension, against a lattice that in an alloy is interpolated linearly between calculated ones.", "barriers_from_the_first_layer_into_the_second_eV": {"r²SCAN": {"electrons": -1.203, "holes": -0.753}, "HSE06": {"electrons": -0.973, "holes": -1.135}, "dielectric-dependent hybrid": {"electrons": -1.317, "holes": -1.587}, "that hybrid with spin–orbit coupling": {"electrons": -1.36, "holes": -1.581}}, "calculated_alignment": "straddling (type I)", "layers": [{"material": "SrSn₀.₇₅Ti₀.₂₅O₃", "is_an_ordered_model_of_an_alloy": true, "strains_along_the_cell_vectors_in_the_plane_percent": [-1.92, -1.92], "principal_strains_in_the_plane_percent": [-1.92, -1.92], "strain_along_the_growth_percent": 2.23, "mean_bonds_A": {"Sn–O": 2.04, "Ti–O": 1.962}, "mean_B_O_B_angles_degrees": {"in the plane": 157.9, "across the plane": 180.0}, "electronic_permittivity_r2scan": 4.21, "share_of_exact_exchange": 0.237, "orbitals_of_the_edges_r2scan": {"valence": {"O 2p": 0.988, "Sr 4p": 0.006}, "conduction": {"O 2s": 0.237, "O 2p": 0.183, "Sn 5s": 0.444, "Ti 4s": 0.019, "Ti 3d": 0.017, "Sr 4s": 0.007, "Sr 5s": 0.09}}, "gap_eV": {"r²SCAN": 3.825, "HSE06": 4.789, "dielectric-dependent hybrid": 5.404, "that hybrid with spin–orbit coupling": 5.407}, "structure_before_relaxing_A": {"symbols": ["O", "O", "O", "O", "O", "O", "O", "O", "O", "O", "O", "O", "Sn", "Sn", "Sn", "Ti", "Sr", "Sr", "Sr", "Sr"], "cell": [[5.564, 0.0, 0.0], [0.0, 5.564, 0.0], [0.0, 0.0, 8.116937]], "positions": [[1.2519, 1.5301, -0.202919], [4.0339, 1.2519, 0.202919], [1.5301, 4.3121, -0.202919], [4.3121, 4.0339, 0.202919], [0.278206, 0.0, 2.029234], [2.503794, 2.782, 2.029234], [1.5301, 1.2519, 4.261388], [4.3121, 1.5301, 3.855549], [1.2519, 4.0339, 4.261388], [4.0339, 4.3121, 3.855549], [-0.278206, 0.0, 6.087703], [3.060206, 2.782, 6.087703], [0.0, 0.0, 0.0], [2.782, 2.782, 0.0], [0.0, 0.0, 4.058469], [2.782, 2.782, 4.058469], [2.782, 0.0, 2.029234], [0.0, 2.782, 2.029234], [2.782, 0.0, 6.087703], [0.0, 2.782, 6.087703]]}, "structure_after_relaxing_A": {"symbols": ["O", "O", "O", "O", "O", "O", "O", "O", "O", "O", "O", "O", "Sn", "Sn", "Sn", "Ti", "Sr", "Sr", "Sr", "Sr"], "cell": [[5.564, 0.0, 0.0], [0.0, 5.564, 0.0], [9e-06, -0.000317, 8.201656]], "positions": [[1.062136, 1.720524, 8.201656], [3.843245, 1.062217, 0.000546], [1.720763, 4.501465, 8.201109], [4.501873, 3.843159, -1e-06], [0.000425, -0.000511, 2.058879], [2.781243, 2.782191, 2.103867], [1.638862, 1.208909, 4.100799], [4.354845, 1.638595, 4.100247], [1.209164, 3.925088, 4.101408], [3.925147, 4.354773, 4.100857], [5.563584, 0.000193, 6.142776], [2.782765, 2.781491, 6.097789], [-0.0, -0.0, -0.0], [2.782, 2.782, -0.0], [4e-06, -0.000159, 4.100828], [2.782004, 2.781841, 4.100828], [2.781895, -0.000251, 2.099784], [-4.3e-05, 2.782001, 2.099893], [2.782114, -6.6e-05, 6.101872], [5.2e-05, 2.781682, 6.101763]]}}, {"material": "PbTiO₃", "is_an_ordered_model_of_an_alloy": false, "strains_along_the_cell_vectors_in_the_plane_percent": [0.0, 0.0], "principal_strains_in_the_plane_percent": [-0.0, -0.0], "strain_along_the_growth_percent": -0.04, "mean_bonds_A": {"Ti–O": 1.969}, "mean_B_O_B_angles_degrees": {"in the plane": 175.1, "across the plane": 173.2}, "electronic_permittivity_r2scan": 7.59, "share_of_exact_exchange": 0.132, "orbitals_of_the_edges_r2scan": {"valence": {"O 2p": 0.735, "Pb 6s": 0.264}, "conduction": {"Ti 3d": 0.999}}, "gap_eV": {"r²SCAN": 1.869, "HSE06": 2.681, "dielectric-dependent hybrid": 2.5, "that hybrid with spin–orbit coupling": 2.467}, "structure_before_relaxing_A": {"symbols": ["O", "O", "O", "O", "O", "O", "O", "O", "O", "O", "O", "O", "Ti", "Ti", "Ti", "Ti", "Pb", "Pb", "Pb", "Pb"], "cell": [[5.564, 0.0, 0.0], [0.0, 5.564, 0.0], [0.0, 0.0, 7.869]], "positions": [[1.2519, 1.5301, -0.196717], [4.0339, 1.2519, 0.196717], [1.5301, 4.3121, -0.196717], [4.3121, 4.0339, 0.196717], [0.278211, 0.0, 1.96725], [2.503789, 2.782, 1.96725], [1.2519, 1.5301, 4.131217], [4.0339, 1.2519, 3.737783], [1.5301, 4.3121, 4.131217], [4.3121, 4.0339, 3.737783], [-0.278211, 0.0, 5.90175], [3.060211, 2.782, 5.90175], [0.0, 0.0, 0.0], [2.782, 2.782, 0.0], [0.0, 0.0, 3.9345], [2.782, 2.782, 3.9345], [2.782, 0.0, 1.96725], [0.0, 2.782, 1.96725], [2.782, 0.0, 5.90175], [0.0, 2.782, 5.90175]]}, "structure_after_relaxing_A": {"symbols": ["O", "O", "O", "O", "O", "O", "O", "O", "O", "O", "O", "O", "Ti", "Ti", "Ti", "Ti", "Pb", "Pb", "Pb", "Pb"], "cell": [[5.564, 0.0, 0.0], [0.0, 5.564, 0.0], [0.0, 0.0, 7.865504]], "positions": [[1.386644, 1.395378, 7.780727], [4.168644, 1.386622, 0.084777], [1.395356, 4.177378, 7.780727], [4.177356, 4.168622, 0.084777], [0.11745, 0.000307, 1.966376], [2.66455, 2.782307, 1.966376], [1.386644, 1.395378, 4.017528], [4.168644, 1.386622, 3.847975], [1.395356, 4.177378, 4.017528], [4.177356, 4.168622, 3.847975], [5.44655, -0.000307, 5.899128], [2.89945, 2.781693, 5.899128], [-0.0, 0.0, 0.0], [2.782, 2.782, 0.0], [-0.0, 0.0, 3.932752], [2.782, 2.782, 3.932752], [2.786169, -0.000458, 1.966376], [-0.004169, 2.781542, 1.966376], [2.777831, 0.000458, 5.899128], [0.004169, 2.782458, 5.899128]]}}], "superlattice": {"thicknesses_A": {"PbTiO₃": 21.6, "SrSn₀.₇₅Ti₀.₂₅O₃": 26.7}, "atoms_held": [1, 3, 6, 8, 11, 14, 17, 20, 23, 26, 29, 31, 34, 36, 39, 42, 45, 48, 51, 53, 56, 59, 63, 66, 70, 73, 76, 79, 82, 85, 89, 92, 95, 98, 102, 105, 108, 111, 115, 118], "structure_before_relaxing_A": {"symbols": ["O", "O", "O", "O", "O", "O", "O", "O", "O", "O", "O", "O", "O", "O", "O", "O", "O", "O", "O", "O", "O", "O", "O", "O", "O", "O", "O", "O", "O", "O", "O", "O", "O", "Ti", "Ti", "Ti", "Ti", "Ti", "Ti", "Ti", "Ti", "Ti", "Ti", "Ti", "Pb", "Pb", "Pb", "Pb", "Pb", "Pb", "Pb", "Pb", "Pb", "Pb", "Pb", "O", "O", "O", "O", "O", "O", "O", "O", "O", "O", "O", "O", "O", "O", "O", "O", "O", "O", "O", "O", "O", "O", "O", "O", "O", "O", "O", "O", "O", "O", "O", "O", "O", "O", "O", "O", "O", "O", "O", "Sn", "Sn", "Sn", "Sn", "Sn", "Sn", "Sn", "Sn", "Sn", "Sn", "Ti", "Ti", "Ti", "Sr", "Sr", "Sr", "Sr", "Sr", "Sr", "Sr", "Sr", "Sr", "Sr", "Sr", "Sr", "Sr"], "cell": [[5.564, 0.0, 0.0], [0.0, 5.564, 0.0], [2.9e-05, -0.00103, 48.285518]], "positions": [[1.386673, 1.394348, 48.200741], [1.386644, 1.395378, 7.780727], [1.386644, 1.395378, 15.646231], [4.168644, 1.386622, 7.950281], [4.168644, 1.386622, 15.815785], [1.395385, 4.176348, 48.200741], [1.395356, 4.177378, 7.780727], [1.395356, 4.177378, 15.646231], [4.177356, 4.168622, 7.950281], [4.177356, 4.168622, 15.815785], [0.11745, 0.000307, 1.966376], [0.11745, 0.000307, 9.83188], [0.11745, 0.000307, 17.697384], [2.66455, 2.782307, 1.966376], [2.66455, 2.782307, 9.83188], [2.66455, 2.782307, 17.697384], [1.386644, 1.395378, 4.017528], [1.386644, 1.395378, 11.883032], [1.386644, 1.395378, 19.748536], [4.168644, 1.386622, 3.847975], [4.168644, 1.386622, 11.713479], [4.168644, 1.386622, 19.578983], [1.395356, 4.177378, 4.017528], [1.395356, 4.177378, 11.883032], [1.395356, 4.177378, 19.748536], [4.177356, 4.168622, 3.847975], [4.177356, 4.168622, 11.713479], [4.177356, 4.168622, 19.578983], [5.44655, 5.563693, 5.899128], [5.44655, 5.563693, 13.764632], [2.89945, 2.781693, 5.899128], [2.89945, 2.781693, 13.764632], [2.89945, 2.781693, 21.630136], [0.0, 0.0, 0.0], [5.564, 0.0, 7.865504], [5.564, 0.0, 15.731008], [2.782, 2.782, 7.865504], [2.782, 2.782, 15.731008], [5.564, 0.0, 3.932752], [5.564, 0.0, 11.798256], [5.564, 0.0, 19.66376], [2.782, 2.782, 3.932752], [2.782, 2.782, 11.798256], [2.782, 2.782, 19.66376], [2.786169, 5.563542, 1.966376], [2.786169, 5.563542, 9.83188], [2.786169, 5.563542, 17.697384], [5.559831, 2.781542, 1.966376], [5.559831, 2.781542, 9.83188], [5.559831, 2.781542, 17.697384], [2.777831, 0.000458, 5.899128], [2.777831, 0.000458, 13.764632], [0.004169, 2.782458, 5.899128], [0.004169, 2.782458, 13.764632], [0.004169, 2.782458, 21.630136], [1.062129, 1.720762, 23.68055], [1.062138, 1.720445, 31.882206], [1.062147, 1.720128, 40.083862], [3.843247, 1.062138, 23.681096], [3.843256, 1.061821, 31.882752], [3.843265, 1.061504, 40.084408], [3.843245, 1.062217, 0.000546], [1.720756, 4.501703, 23.680003], [1.720765, 4.501386, 31.881659], [1.720774, 4.501069, 40.083315], [4.501875, 3.84308, 23.680549], [4.501884, 3.842763, 31.882205], [4.501893, 3.842446, 40.083861], [4.501873, 3.843159, -1e-06], [0.000427, 5.56341, 25.739429], [0.000436, 5.563093, 33.941085], [0.000445, 5.562776, 42.142741], [2.781245, 2.782112, 25.784417], [2.781254, 2.781795, 33.986073], [2.781263, 2.781478, 42.187729], [1.638864, 1.20883, 27.781349], [1.638873, 1.208513, 35.983005], [1.638882, 1.208196, 44.184661], [4.354847, 1.638516, 27.780797], [4.354856, 1.638199, 35.982453], [4.354865, 1.637882, 44.184109], [1.209166, 3.925009, 27.781958], [1.209175, 3.924692, 35.983614], [1.209184, 3.924375, 44.18527], [3.925149, 4.354694, 27.781407], [3.925158, 4.354377, 35.983063], [3.925167, 4.35406, 44.184719], [5.563577, 0.000431, 21.62167], [5.563586, 0.000114, 29.823326], [5.563595, -0.000203, 38.024982], [5.563604, -0.00052, 46.226638], [2.782767, 2.781412, 29.778339], [2.782776, 2.781095, 37.979995], [2.782785, 2.780778, 46.181651], [5.564002, -7.9e-05, 23.68055], [5.564011, -0.000396, 31.882206], [5.56402, -0.000713, 40.083862], [2.782002, 2.781921, 23.68055], [2.782011, 2.781604, 31.882206], [2.78202, 2.781287, 40.083862], [2.782, 2.782, 0.0], [5.564006, -0.000238, 27.781378], [5.564015, -0.000555, 35.983034], [5.564024, -0.000872, 44.18469], [2.782006, 2.781762, 27.781378], [2.782015, 2.781445, 35.983034], [2.782024, 2.781128, 44.18469], [2.781897, -0.00033, 25.780334], [2.781906, -0.000647, 33.98199], [2.781915, 5.563036, 42.183646], [5.563959, 2.781922, 25.780443], [5.563968, 2.781605, 33.982099], [5.563977, 2.781288, 42.183755], [2.782107, 0.000172, 21.580766], [2.782116, -0.000145, 29.782422], [2.782125, -0.000462, 37.984078], [2.782134, -0.000779, 46.185734], [5.4e-05, 2.781603, 29.782313], [6.3e-05, 2.781286, 37.983969], [7.2e-05, 2.780969, 46.185625]]}, "structure_after_relaxing_A": {"symbols": ["O", "O", "O", "O", "O", "O", "O", "O", "O", "O", "O", "O", "O", "O", "O", "O", "O", "O", "O", "O", "O", "O", "O", "O", "O", "O", "O", "O", "O", "O", "O", "O", "O", "Ti", "Ti", "Ti", "Ti", "Ti", "Ti", "Ti", "Ti", "Ti", "Ti", "Ti", "Pb", "Pb", "Pb", "Pb", "Pb", "Pb", "Pb", "Pb", "Pb", "Pb", "Pb", "O", "O", "O", "O", "O", "O", "O", "O", "O", "O", "O", "O", "O", "O", "O", "O", "O", "O", "O", "O", "O", "O", "O", "O", "O", "O", "O", "O", "O", "O", "O", "O", "O", "O", "O", "O", "O", "O", "O", "Sn", "Sn", "Sn", "Sn", "Sn", "Sn", "Sn", "Sn", "Sn", "Sn", "Ti", "Ti", "Ti", "Sr", "Sr", "Sr", "Sr", "Sr", "Sr", "Sr", "Sr", "Sr", "Sr", "Sr", "Sr", "Sr"], "cell": [[5.564, 0.0, 0.0], [0.0, 5.564, 0.0], [2.9e-05, -0.00103, 48.285518]], "positions": [[1.1576, 1.541496, 48.118379], [1.386644, 1.395378, 7.780727], [1.465593, 1.358913, 15.665642], [4.168644, 1.386622, 7.950281], [4.240499, 1.399227, 15.776091], [1.540931, 4.388623, 48.128396], [1.395356, 4.177378, 7.780727], [1.44572, 4.167056, 15.659201], [4.177356, 4.168622, 7.950281], [4.235976, 4.153338, 15.790381], [0.045713, -0.072888, 1.933122], [0.11745, 0.000307, 9.83188], [0.143887, -0.018962, 17.69839], [2.70396, 2.665135, 1.970652], [2.66455, 2.782307, 9.83188], [2.826913, 2.746905, 17.698181], [1.40593, 1.308558, 3.998375], [1.386644, 1.395378, 11.883032], [1.494983, 1.333455, 19.711478], [4.150858, 1.309856, 3.878589], [4.168644, 1.386622, 11.713479], [4.244363, 1.393845, 19.652971], [1.365898, 4.088727, 3.980365], [1.395356, 4.177378, 11.883032], [1.45167, 4.166619, 19.707531], [4.181779, 4.09646, 3.862677], [4.177356, 4.168622, 11.713479], [4.218528, 4.176562, 19.627448], [5.458072, 5.483485, 5.895505], [5.44655, 5.563693, 13.764632], [2.876109, 2.716769, 5.894721], [2.89945, 2.781693, 13.764632], [2.918876, 2.793645, 21.633106], [0.016566, 0.024602, -0.094477], [5.564, 0.0, 7.865504], [5.467283, 0.021247, 15.729716], [2.782, 2.782, 7.865504], [2.693346, 2.800293, 15.722774], [5.572572, 0.111861, 3.909098], [5.564, 0.0, 11.798256], [5.476518, 0.03037, 19.665253], [2.790315, 2.885341, 3.93955], [2.782, 2.782, 11.798256], [2.669031, 2.802644, 19.67518], [2.824687, 5.71823, 1.970021], [2.786169, 5.563542, 9.83188], [2.590209, 5.635094, 17.697279], [5.573296, 2.977137, 1.958977], [5.559831, 2.781542, 9.83188], [5.335321, 2.855481, 17.700302], [2.797136, 0.152418, 5.904593], [2.777831, 0.000458, 13.764632], [0.015241, 2.946093, 5.903006], [0.004169, 2.782458, 13.764632], [-0.122436, 2.846108, 21.619745], [1.070722, 1.713466, 23.704306], [1.062138, 1.720445, 31.882206], [1.0618, 1.723335, 40.071771], [3.840901, 1.060746, 23.726799], [3.843256, 1.061821, 31.882752], [3.845329, 1.066195, 40.087422], [3.978475, 1.12472, -0.068927], [1.728148, 4.509724, 23.693763], [1.720765, 4.501386, 31.881659], [1.72187, 4.503831, 40.07183], [4.500664, 3.845909, 23.763688], [4.501884, 3.842763, 31.882205], [4.499471, 3.846812, 40.08782], [4.422687, 3.975093, 48.217929], [0.026891, 5.570525, 25.757289], [0.000436, 5.563093, 33.941085], [0.027808, 5.56455, 42.137529], [2.758208, 2.780274, 25.811552], [2.781254, 2.781795, 33.986073], [2.755162, 2.782002, 42.176979], [1.635456, 1.211146, 27.808658], [1.638873, 1.208513, 35.983005], [1.638191, 1.211184, 44.198462], [4.349443, 1.631742, 27.791087], [4.354856, 1.638199, 35.982453], [4.359379, 1.647158, 44.144896], [1.212295, 3.926975, 27.809462], [1.209175, 3.924692, 35.983614], [1.207378, 3.929873, 44.199507], [3.931232, 4.347528, 27.78615], [3.925158, 4.354377, 35.983063], [3.920571, 4.363364, 44.145634], [5.53484, -0.054058, 21.62557], [5.55524, -0.000348, 29.830814], [5.563595, -0.000203, 38.024982], [5.49673, -0.003575, 46.229653], [2.790219, 2.783165, 29.787382], [2.782776, 2.781095, 37.979995], [2.834335, 2.779894, 46.137771], [5.563478, 0.004573, 23.694232], [5.564011, -0.000396, 31.882206], [5.565563, 0.002157, 40.082448], [2.774589, 2.783836, 23.723794], [2.782011, 2.781604, 31.882206], [2.780652, 2.784042, 40.076461], [2.783473, 2.790646, -0.088947], [5.564651, -0.00205, 27.793474], [5.564015, -0.000555, 35.983034], [5.561742, 0.00543, 44.182271], [2.779615, 2.779696, 27.801633], [2.782015, 2.781445, 35.983034], [2.787064, 2.786443, 44.156982], [2.780521, -0.00101, 25.802138], [2.781906, -0.000647, 33.98199], [2.777227, 5.571886, 42.176957], [5.56913, 2.775668, 25.815442], [5.563968, 2.781605, 33.982099], [5.570718, 2.790007, 42.17689], [2.746609, 0.021901, 21.581164], [2.784167, -0.003884, 29.78894], [2.782125, -0.000462, 37.984078], [2.78614, 0.00343, 46.185099], [-0.00293, 2.778558, 29.790707], [6.3e-05, 2.781286, 37.983969], [-0.002684, 2.798255, 46.183666]]}}, "run_times": ["r²SCAN relaxation of a strained layer in the DFT code, 4 runs (20 atoms): 33 to 67 s each on 16 vCPUs (AMD EPYC, Intel Xeon).", "r²SCAN bands and permittivity of a strained layer in the DFT code, 2 runs (20 atoms): 102 to 154 s each on 16 vCPUs (Intel Xeon).", "r²SCAN, HSE06, dielectric-dependent hybrid and spin–orbit levels of a strained layer in the DFT code, 2 runs (20 atoms): 115 to 202 s each on 16 vCPUs (AMD EPYC, Intel Xeon).", "r²SCAN relaxation of the superlattice (120 atoms): 280 s on 16 vCPUs (AMD EPYC)."]}